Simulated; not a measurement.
{"formula": "Bi2Se3", "space_group": "R-3c", "property": "orbital make-up of the electronic states", "method": {"name": "r²SCAN+rVV10, with Löwdin's projections of the states", "program": "our DFT code", "known_error": "In our tests on 61 crystals, our DFT code and VASP agreed within 0.05 eV on a centre and 1 point on a share nine times in ten, but another choice of orbitals often changes a share by 10 to 60% of itself, and typically moves a centre by 0.1 eV, or by 0.3 for an early metal's d and 0.7 for a metal's p."}, "notes": ["Our DFT code projects the states on free atoms' orbitals, made orthogonal by Löwdin's method, and our own script averages over energy, so counts and shares are approximate.", "A shell's centre is the mean energy of the middle 80% of its filled states, over all its element's atoms, and its marks are the means around their 10% and 90% points. Its count includes its share of the bonds, so a formally empty shell has one too.", "Energies are from the valence-band top, and states are counted down to −17 eV. A shell may have gaps between its marks, so its centre is a mean and needn't be a level. Weight in a distant band can pull a mark far out, and the centre too.", "The shares of the highest filled and the lowest empty state are means over any states that are degenerate with them. Those within 0.3 eV can differ, since a flatter band nearby can outweigh that state.", "The rest of the states lies in shells that aren't named, such as most elements' outer s, or in no orbital, as between the atoms.", "These states are calculated without spin–orbit coupling, which would split Bi 6p and Se 4p, and could mix or swap the make-up of the band edges.", "The remaining notes are on the crystal's structure and ground state.", "The ground state's two gaps alone don't show whether spin–orbit coupling has inverted the bands.", "Without spin–orbit coupling, the gap in r²SCAN+rVV10 of a compound of Pb, Bi or Po can be far wider than the real one, as it is in PbTe and Bi₂Te₃.", "With spin–orbit coupling a gap in r²SCAN+rVV10 is usually too narrow, unless the bands are inverted, so it needn't be nearer the real one than the gap without."], "structure": {"cell": {"a": 7.387, "c": 19.641}, "sites": [["Bi", "12c", 0, 0, 0.1515], ["Se", "18e", 0.2985, 0, 0.25]], "relaxed_in": "r²SCAN+rVV10", "starting_structure": "a calculated one from the Alexandria database"}, "values": {"filled_shells": {"Bi 6s": {"electrons_per_atom": 2.0, "centre_eV": -10.6, "lower_mark_eV": -13.8, "upper_mark_eV": -4.0}, "Bi 6p": {"electrons_per_atom": 2.3, "centre_eV": null, "lower_mark_eV": null, "upper_mark_eV": -2.2}, "Se 4p": {"electrons_per_atom": 4.6, "centre_eV": -2.39, "lower_mark_eV": -5.2, "upper_mark_eV": -0.8}}, "shares_within_0.3_eV_of_the_valence_band_top_percent": {"Se 4p": 82, "Bi 6s": 14, "Bi 6p": 2, "the rest": 1}, "shares_within_0.3_eV_of_the_conduction_band_bottom_percent": {"Bi 6p": 71, "Se 4p": 14, "the rest": 15}, "shares_of_the_highest_filled_state_percent": {"Se 4p": 79, "Bi 6s": 20, "the rest": 1}, "shares_of_the_lowest_empty_state_percent": {"Bi 6p": 74, "Se 4p": 10, "Bi 6s": 1, "the rest": 16}}, "ground_state": {"method": "r²SCAN+rVV10", "program": "our DFT code", "energy_above_hull_meV_per_atom": 76, "magnetic_order": "none"}, "notes_on_the_results": {"notes": ["Part of Bi 6p lies far down, among the s bands, which pull its lower mark down to −11.4 eV, and can pull its centre too, which comes out at −4.25 eV, so neither is given as a value.", "The remaining notes are on the crystal's structure and ground state.", "The crystal lies 76 meV per atom above another structure of this formula, a measured one (COD 9011965) in space group R-3m."]}, "run_times": {"this_property": ["Our DFT code, r²SCAN+rVV10 single point with density of states (10 atoms, 5×5×5 k-mesh, 9×9×9 k-mesh for the density of states): 19 s on 16 vCPUs (AMD EPYC)."]}}